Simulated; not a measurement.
{"formula": "Zr4Zn3Al", "space_group": "P4/mmm", "property": "electric field gradients and quadrupole couplings", "method": {"name": "r²SCAN", "program": "dft", "known_error": "In our tests on 74 crystals, 83 quadrupole couplings of various elements lay typically 10% from the measured ones, and within 25% four times in five, though small ones can be far off."}, "notes": ["The gradients are for atoms at rest. Vzz is the tensor's principal value of largest size. A coupling is the size of eQVzz/h, for the isotope's tabulated quadrupole moment Q (Stone, IAEA, INDC(NDS)-0833, 2021). A site's number counts its element's sites in the structure's order."], "caution": "Some of these results are doubtful; see the notes after them.", "values": {"sites": {"Zr1": {"Vzz_1e21_V_per_m2": 1.65, "asymmetry": 0.0, "isotope": "91Zr", "quadrupole_coupling_size_MHz": 7.02, "highest_NQR_line_MHz": 2.11}, "Zr2": {"Vzz_1e21_V_per_m2": 2.54, "asymmetry": 0.0, "isotope": "91Zr", "quadrupole_coupling_size_MHz": 10.8, "highest_NQR_line_MHz": 3.25}, "Zn1": {"Vzz_1e21_V_per_m2": -1.88, "asymmetry": 0.0, "isotope": "67Zn", "quadrupole_coupling_size_MHz": 5.55, "highest_NQR_line_MHz": 1.67}, "Zn2": {"Vzz_1e21_V_per_m2": -1.77, "asymmetry": 0.0, "isotope": "67Zn", "quadrupole_coupling_size_MHz": 5.23, "highest_NQR_line_MHz": 1.57}, "Al": {"Vzz_1e21_V_per_m2": -2.29, "asymmetry": 0.0, "Vzz_axis": "along c", "isotope": "27Al", "quadrupole_coupling_size_MHz": 8.12, "highest_NQR_line_MHz": 2.44}}}, "structure": {"cell": {"a": 3.116, "c": 15.274}, "sites": [["Zr", "2g", 0, 0, 0.1232], ["Zr", "2g", 0, 0, 0.3701], ["Zn", "1c", 0.5, 0.5, 0], ["Zn", "2h", 0.5, 0.5, 0.2452], ["Al", "1d", 0.5, 0.5, 0.5]], "relaxed_in": "r²SCAN", "starting_structure": "a calculated one from the Alexandria database"}, "ground_state": {"method": "r²SCAN", "program": "dft", "energy_above_hull_meV_per_atom": 46, "magnetic_order": "none"}, "notes_on_the_results": {"notes": ["By Löwdin's projections, Al's p orbital along the axis of Vzz holds 0.94 electrons, and the two across it 0.76 each on average. These counts move charge from anions to cations, so they compare only between sites with like neighbours, and to about 0.03 electron. In our tests an imbalance of under 0.2 electron followed the gradient poorly.", "At Zr1, Zr2, Zn1 and Zn2, a coarser mesh of k-points may change the gradient by up to a quarter, or by 0.04 × 10²¹ V/m² where it is small."]}, "run_times": {"this_property": ["r²SCAN single point with electric field gradients (8 atoms, 2,704 k-points): 11 s on 16 vCPUs (AMD EPYC).", "r²SCAN single point with electric field gradients (8 atoms, 1,200 k-points): 24 s on 4 vCPUs (AMD EPYC).", "r²SCAN single point (8 atoms, 576 k-points): 22 s on 4 vCPUs (AMD EPYC).", "Together these used 6.0 vCPU-minutes."]}}